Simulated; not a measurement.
{"formula": "YZr3Ir2", "space_group": "Pmc2_1", "property": "surface energy and work function", "of": {"face": "(0 1 1)", "terminations": ["ZrIr, with Y at 0.12 Å beneath it as cut", "YZrIr, with Zr at 0.47 Å beneath it as cut"]}, "method": {"name": "r²SCAN on a slab", "program": "dft", "known_error": "In our r²SCAN tests, work functions were 0.2 eV too low on average and up to 0.7 (37 faces of 16 crystals), and five elements' mean surface energies within 21% of measurement; compounds' are untested."}, "notes": ["The surface stress is rough: in our test on one face of a metal, it went from 0.8 to 1.9 N/m with the mesh and the thickness.", "The slab's two sides differ, so its energy and stress are their means, and any pair of numbers is in the order of the terminations.", "The slab is bare and stoichiometric. A learned potential (PET-OMat) chose its cut and starting positions, from which r²SCAN relaxed it, with its middle held. A reconstruction may have been missed, and no other thickness was tried.", "The values leave out spin–orbit coupling."], "structure": {"cell": {"a": 4.561, "b": 8.225, "c": 6.841}, "sites": [["Y", "2a", 0, 0.0722, 0], ["Zr", "2a", 0, 0.3373, 0.363], ["Zr", "2b", 0.5, 0.1741, 0.6559], ["Zr", "2b", 0.5, 0.4238, 0.019], ["Ir", "2a", 0, 0.3421, 0.753], ["Ir", "2b", 0.5, 0.172, 0.2661]], "relaxed_in": "r²SCAN", "starting_structure": "a calculated one from the Alexandria database", "slab": {"atoms": 24, "thickness_A": 10.5, "surface_cell": {"a": 4.56, "b": 10.7, "gamma": 90.0}}}, "values": {"mean_surface_energy_J_per_m2": 1.73, "work_function_eV": [3.56, 3.53], "mean_tensile_surface_stress_averaged_over_directions_N_per_m": 2.0, "outer_atoms_move_out_from_slab_middle_A": [{"Ir": -0.19, "Zr": -0.22}, {"Zr": -0.33, "Ir": -0.15, "Y": 0.13}]}, "ground_state": {"method": "r²SCAN", "program": "dft", "energy_above_hull_meV_per_atom": 19, "magnetic_order": "none"}, "notes_on_the_results": {"notes": ["The cut breaks 14.3 Y–Zr (3.30 to 3.68 Å), 10.2 Zr–Ir (2.67 to 2.99 Å), 8.2 Zr–Zr (3.22 to 3.64 Å), 6.1 Y–Ir (2.79 to 3.03 Å) and 2.0 Y–Y (3.62 Å) bonds per nm², for the two new faces together.", "Another cut of this face gives 1.81 J/m², as the mean of its two sides."]}, "run_times": {"this_property": ["The learned potential PET-OMat, first guess at the structure, which DFT may not use (12 atoms): 8 s on 4 vCPUs (Intel Xeon).", "The learned potential PET-OMat, screening and relaxations of candidate slabs, 3 runs (at most 112 atoms): from 86 s (1 face) to 3.4 min (13 faces) on 16 vCPUs, summing to 6.4 min.", "r²SCAN relaxation in a fixed cell (24 atoms, 48 k-points, cell with vacuum, 6 steps): 1.7 min on 16 vCPUs (Intel Xeon).", "r²SCAN single point, 2 runs: 2.2 min (12 atoms, 768 k-points) and 2.5 min (24 atoms, 96 k-points, cell with vacuum) on 4 vCPUs.", "r²SCAN relaxation in a fixed cell, 4 runs (cell with vacuum): from 1.9 min (48 atoms, 20 k-points, 7 steps) to 5.8 min (48 atoms, 16 k-points, 6 steps) on 16 vCPUs, summing to 12 min.", "r²SCAN single point, 8 runs: from 24 s (12 atoms, 840 k-points) to 1.7 min (48 atoms, 36 k-points, cell with vacuum) on 16 vCPUs, summing to 8.5 min.", "Together these used 8.0 vCPU-hours.", "These runs were for 5 cuts of its faces together."]}}